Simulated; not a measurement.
{"formula": "P4ON6", "space_group": "Pnnm", "property": "point defect", "of": {"defect": "interstitial N"}, "method": {"name": "r²SCAN supercell at one k-point, searched from several starting structures in PBEsol, corrected for its size, and set against HSE06's band edges", "program": "VASP 6.6.1, with our DFT code for the band edges and the permittivity, and pydefect 0.10.1 for the correction", "known_error": "This sort of defect wasn't checked systematically, but donors' levels deeper than 0.1 eV were 0.4 eV from measured ones on average, and anion vacancies' 0.6 eV; formation energies were 0.5 eV off for Schottky and Frenkel pairs, nearly all in halides, and a like calculation of neutral oxygen vacancies was 0.8 eV off."}, "notes": ["Charges from +1 to −3 were calculated, in a supercell of 88 atoms whose images lie 11.5 Å apart. There, at one mean-value k-point, away from Γ, VASP relaxed 22 defect structures with PBEsol, and then, with r²SCAN, the best at each charge that the defect held. A relaxation stops, often at its first step in the second functional, once it is predicted to gain under 4 meV more in the first or 8 meV in the second, and that gain is counted. One that runs out of steps may have up to 50 meV left. The size correction (after Kumagai and Oba) uses a static permittivity of 6.0 to 7.6 by axis.", "The remaining notes are on the crystal's structure and ground state.", "The gap in r²SCAN is typically 20 to 30% too narrow, by our tests."], "caution": "Some of these results are doubtful; see the notes after them.", "values": {"host_band_gap_eV": 6.02, "stable_charges": null, "transition_levels": [{"charges": "+1/0", "above_valence_band_eV": 1.56, "below_conduction_band_eV": 4.46}, {"charges": "0/-1", "above_valence_band_eV": 3.15, "below_conduction_band_eV": 2.87}, {"charges": "-1/-3", "above_valence_band_eV": 3.52, "below_conduction_band_eV": 2.49}], "formation_energy_with_fermi_level_at_valence_band_top_eV": {"+1": 2.61, "0": 4.17, "-1": 7.32, "-2": 10.94, "-3": 14.36}, "formation_energy_with_fermi_level_in_mid_gap_eV": 4.17, "growth_for_these_energies": {"chemical_potentials_from_elements_at_0_K_eV": {"N": -0.68}, "in_equilibrium_with": ["elemental P", "solid PON from the Materials Project"]}, "unpaired_electrons": {"+1": 0, "0": 1, "-1": 0, "-3": 0}, "capture_of_a_carrier": {"charge_before": -1, "captures": "hole", "zero_phonon_line_eV": 3.15, "relaxation_energy_eV": 1.46, "mean_phonon_energy_meV": 84, "huang_rhys_factor": null, "classical_barrier_to_nonradiative_capture_eV": 0.49, "emission_peak_if_radiative_eV": 1.69, "emission_width_at_300_K_eV": 0.86}}, "structure": {"cell": {"a": 6.115, "b": 6.859, "c": 6.839}, "sites": [["P", "4e", 0, 0, 0.1859], ["P", "4g", 0.2057, 0.36, 0], ["O", "2c", 0, 0.5, 0], ["N", "4g", 0.1021, 0.137, 0], ["N", "8h", 0.1754, 0.8795, 0.2986]], "relaxed_in": "r²SCAN", "starting_structure": "a calculated one from the Materials Project"}, "ground_state": {"method": "r²SCAN", "program": "our DFT code", "energy_above_hull_meV_per_atom": 0, "magnetic_order": "none"}, "notes_on_the_results": {"notes": ["Aligned by the mean electrostatic potential, HSE06's valence-band top lies 0.65 eV below r²SCAN's, and its conduction-band bottom 0.26 eV above r²SCAN's, whose gap is 5.11 eV with the supercell's settings. Unless it is said below, a deep level stays put while those edges move, so its depth changes by that edge's shift.", "The level (−1/−3) takes more than one electron at once, but there the charge −2 lies 0.10 eV higher, so near that a negative U isn't shown.", "At a charge of −3, it has 2 P at 1.64 Å, and 2 P atoms have moved 0.8 Å towards it. At a charge of −1, it has 1 N at 1.44 Å and 1 P at 1.58 Å, and one N atom has moved 0.9 Å away from it. At a charge of 0, with one unpaired electron and 61% of the atoms' spin on one N, it has 1 N at 1.34 Å and 1 P at 1.63 Å, and one N atom has moved 1.1 Å away from it. At a charge of +1, it has 1 N at 1.25 Å, and one N atom has moved 0.9 Å away from it.", "By these energies the crystal can't form from N₂ and O₂ at 1000 K and 1 bar (−1.03 eV for N and −1.10 eV for O), so the growth that needs the least of those gases is taken, whether or not it is the best. From its element at 0 K, whatever else that would form, it costs 0.68 eV less.", "At a charge of −1 the defect can capture a hole from the valence-band top, which frees 3.15 eV. The atoms then move, by 9.0 amu^½ Å in mass-weighted distance, and give 1.46 eV to phonons, so the emission peaks at 1.69 eV. Of that relaxation, 0.27 eV is the correction for the cell's size, mostly for the ions' polarisation beyond it. The motion and its forces are only those within the cell. By the forces that set off that motion, the phonons' mean energy is 84 meV, and so the Huang–Rhys factor is 17. That makes the band 0.83 eV wide at half its height in the cold, and 0.86 eV at 300 K. The two states' parabolas cross 0.49 eV up, which is the classical barrier to capture without light. Any error in HSE06's gap passes into these energies. Stiff modes rule the phonons' mean energy, and far softer ones the atoms' motion, so that Huang–Rhys factor can't be trusted. The hole is taken from its band's edge, though by this method it first traps itself in this crystal, by 0.50 eV, which would lower the zero-phonon line by as much. In our tests in GaN, this method's emission peaks were 0.15 to 0.9 eV too low.", "A separate search, for the crystal's doping limits, found this defect lower, with a formation energy at the valence-band top of 2.44 eV at a charge of +3. So which charges are stable isn't settled, nor is any level or energy that this undercuts.", "These numbers aren't settled, and are only for information. The charges that came out stable are +1, 0, −1 and −3.", "With the Fermi level less than 1.23 eV below the conduction-band bottom its energy is below zero, so it would form until it had pushed the Fermi level back.", "The size correction reaches 1.8 eV, so the energy at a charge of −3 is less sure. Each charge's spin was chosen at a k-point that splits degenerate levels, and in PBEsol unless another came close there, so a higher one may be the true one. Only its likeliest places were calculated, so a lower one may have been missed. Only the nearest neighbours are listed, so longer bonds may be left out. HSE06 often makes so wide a gap too narrow, by a few tenths of an eV or, in the widest, by over 2 eV, so levels may lie further from one edge or both than is given, and one just inside the true gap may be missed. The edges' error also passes into the formation energies of charged states, and of those with a shallow or localised carrier."]}, "run_times": {"this_property": ["Our DFT code, r²SCAN single point (22 atoms, 36 k-points): 8 s on 4 vCPUs (AMD EPYC).", "Our DFT code, HSE06 single point with band energies (22 atoms, 3×3×3 k-mesh, bands at 7 k-points): 84 s on 16 vCPUs (AMD EPYC).", "Our DFT code, r²SCAN single point with band energies (22 atoms, 90 k-points, bands at 4 k-points): 13 s on 4 vCPUs (AMD EPYC).", "Our DFT code, r²SCAN DFPT Γ-point phonons, permittivity and Born charges with their ground state (22 atoms, 36 k-points, further k-points of its own for the field's response): 30 s on 16 vCPUs (AMD EPYC).", "pydefect, finite-size charge corrections, 25 runs: 2 to 3 s each on 4 vCPUs (AMD EPYC), summing to 53 s.", "Its runs, timed or not, include those on the perfect crystal, and any on an element, but not those behind its hull of competing phases."]}}